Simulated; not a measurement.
{"property": "core-level binding energies and their shifts (XPS)", "surface": "Ir(111), with a quarter layer of O in fcc hollows (2×2)", "species": "HCOOH (formic acid), adsorbed whole. 1 of its O is bonded to 1 Ir of the surface. It donates 1 hydrogen bond.", "structure_from": "r²SCAN+rVV10 in our DFT code relaxed it, after a search with a learned potential. It's the lowest structure found in which the adsorbate stays whole, and its reactions, which may lead lower, weren't searched for. In that functional it lies at -1.13 eV from the clean slab and the free adsorbate.", "series": ["Core levels after adsorption of the carboxylic acids, RCOOH, on Ir(111), with a quarter layer of O in fcc hollows (2×2), changing the group R", "Core levels after adsorption of HCOOH on metals with adsorbed O, changing the metal, with its usual cover of O"], "slab": "The slab was cut from the bulk crystal, with 4 atomic layers. The lowest 2 are held at the bulk's places. Here its cell has 64 Ir, 6 O, C and 2 H in all, on 1.02 nm², which makes 0.98 of the added species per nm².", "definition": "A binding energy is the energy that takes one electron out of that atom's core shell, with the other electrons relaxed and the nuclei held, as in the main line of an X-ray photoelectron spectrum (XPS). It counts from the Fermi level. For a shift from a gas, the clean face's work function is added. A shift is this line less the other, so that a positive one is a higher binding energy. Its initial-state part is the change in the depth of the shell's Kohn–Sham level without a hole, and its final-state part is the rest, which is negative where the hole is better screened. Satellites, multiplets and vibrations are left out.", "method": "Plane-wave PAW DFT in VASP 6.6.1, in r²SCAN, RPBE and PBEsol, all on that one structure, with a cutoff of 450 eV, real-space projectors, Gaussian smearing of 0.15 eV, a shifted 3×3 mesh, and the Coulomb kernel cut off across the vacuum. The PAW files are Ir, O, C and H. Each energy is the difference of two self-consistent total energies, with and without the hole (ΔSCF). The hole is spherical and has no spin, and the rest of the core is frozen. The runs have no spin. The electron goes to the Fermi level. Our own classical correction, for a charge and its mirror image with the calculated dipole, takes out the repulsion of the hole's periodic images. Charges are Bader's, from critic2, and count the hole's own. They're only a rough guide to a shift, since a hole makes its atom's basin swell, and the border between two atoms of one element moves easily. So a species' gain of Bader electrons overstates what the hole draws from the slab, most of all where its atom is bonded to the surface. A bond here is a distance within about 0.4 Å of the sum of two covalent radii.", "scale": "The calculation gives only differences, so each functional is made to match one measured line of each element, which no shift depends on: O 1s at 539.9 eV in H2O gas (as given by Ozaki et al., 2016); C 1s at 290.84 eV in CH4 gas (as given by Wang and Chong, 2025); Ir 4f7/2 at 60.8 eV from the Fermi level in iridium (as given by the X-Ray Data Booklet).", "known_errors": "Our lab check was on faces of metals, clean and with atoms or small molecules. r²SCAN missed 19 measured shifts of the substrate's own top atoms by 0.07 eV on average, or 20% of their mean size (RPBE by 0.06 eV and PBEsol by 0.06 eV), and by 0.1 at most, and had the right sign in 15 of the 15 of 0.2 eV or more. It missed 34 binding energies by 0.20 eV on average, or 0.05% (RPBE by 0.26 eV and PBEsol by 0.27 eV), and by 0.7 at most. In a change of those from one species or surface to another it missed by 0.29 eV, or 23% of the changes' mean size. That met our own marks. On the molecules by which we chose the PAW files, r²SCAN's shifts differed on average from those of all-electron PySCF, whose whole core relaxes, by 0.03 eV for O (2%; 8 molecules; 0.05 eV in the final-state part alone) and 0.05 eV for C (1%; 10 molecules; 0.03 eV in the final-state part alone). No all-electron calculation has tested the frozen core of Ir. In tests on Al, Cu or Ru, a line moved by 0.02 eV on average and 0.07 at most with the holes twice as far apart, at the same coverage (6 holes, in PBEsol); by 0.01 eV on average and 0.02 at most with a finer k-mesh (6 holes, in PBEsol); by 0.04 eV on average and 0.14 at most with a cutoff of 600 eV and exact projectors (6 holes, in r²SCAN). At the top of a tall species the holes' distance moved one by 0.11 eV. No thicker slab of a metal was tested. No shift of a surface species from a free molecule was checked against measurements, and such a one also has the error of the face's vacuum level. The lines are for this coverage, and include the field of the species in the other cells. In three PBEsol tests outside metals, a quarter of the coverage moved a line by 0.14 to 0.37 eV, or 14 to 27% of the species' change to the vacuum level. A line also depends on its structure: bonds 0.02 Å shorter moved one molecule's Hf 4f by 0.22 eV.", "substrate": {"about": "Its own lines are of a hole in a supercell of 64 atoms of the bulk crystal, at the slab's calculated lattice. The scales' crystals have lattices of their own, so even a pure metal's line can differ a little from the one that sets its scale.", "binding_energy_eV": {"Ir 4f7/2": {"r²SCAN": 60.81, "RPBE": 60.81, "PBEsol": 60.81}}, "clean_face's_work_function_eV": {"r²SCAN": 5.71, "RPBE": 5.47, "PBEsol": 5.73}, "work_function_with_the_species_in_r²SCAN_eV": 5.05}, "lines": [{"line": "O 1s", "atom": "O1", "which_is": "O in HCOOH, bonded to C, and to Ir of the surface", "atoms_like_it_with_itself": 1, "bond_lengths_ang": {"C": [1.23], "surface Ir": [2.14]}, "height_over_the_clean_face's_outermost_heavy_atom_ang": 0.9, "binding_energy_eV": {"r²SCAN": 532.15, "RPBE": 532.09, "PBEsol": 532.2}, "shifts": [{"from": "free HCOOH's O bonded to C", "eV": {"r²SCAN": -1.01, "RPBE": -1.24, "PBEsol": -1.03}, "initial-state_part_in_r²SCAN_eV": 2.23, "final-state_part_in_r²SCAN_eV": -3.24}], "in_r²SCAN": {"bader_charge_without_and_with_the_hole_e": [-1.16, -0.71], "species'_gain_of_bader_electrons_with_the_hole": 0.55, "correction_for_the_hole's_images_already_included_eV": -0.02}}, {"line": "C 1s", "atom": "C2", "which_is": "C in HCOOH, bonded to H and 2 O", "atoms_like_it_with_itself": 1, "bond_lengths_ang": {"H": [1.09], "O": [1.23, 1.29]}, "height_over_the_clean_face's_outermost_heavy_atom_ang": 2.0, "binding_energy_eV": {"r²SCAN": 287.56, "RPBE": 287.35, "PBEsol": 287.42}, "shifts": [{"from": "free HCOOH's C bonded to H and 2 O", "eV": {"r²SCAN": -2.45, "RPBE": -2.62, "PBEsol": -2.43}, "initial-state_part_in_r²SCAN_eV": 1.61, "final-state_part_in_r²SCAN_eV": -4.06}], "in_r²SCAN": {"bader_charge_without_and_with_the_hole_e": [1.62, 0.43], "species'_gain_of_bader_electrons_with_the_hole": 0.85, "correction_for_the_hole's_images_already_included_eV": -0.01}}, {"line": "O 1s", "atom": "O3", "which_is": "O in HCOOH, bonded to H and C", "atoms_like_it_with_itself": 1, "bond_lengths_ang": {"H": [1.01], "C": [1.29]}, "hydrogen_bonds": ["donated to O, 1.54 Å from the H"], "height_over_the_clean_face's_outermost_heavy_atom_ang": 2.1, "binding_energy_eV": {"r²SCAN": 533.2, "RPBE": 533.16, "PBEsol": 533.16}, "shifts": [{"from": "free HCOOH's O bonded to H and C", "eV": {"r²SCAN": -1.85, "RPBE": -2.02, "PBEsol": -1.88}, "initial-state_part_in_r²SCAN_eV": 1.01, "final-state_part_in_r²SCAN_eV": -2.86}], "in_r²SCAN": {"bader_charge_without_and_with_the_hole_e": [-1.22, -0.74], "species'_gain_of_bader_electrons_with_the_hole": 0.51, "correction_for_the_hole's_images_already_included_eV": -0.07}}, {"line": "Ir 4f7/2", "atom": "Ir4", "which_is": "surface Ir bonded to 9 Ir, and to O of the species", "atoms_like_it_with_itself": 1, "bond_lengths_ang": {"Ir": "2.71 to 2.74", "species O": [2.14]}, "height_over_the_clean_face's_outermost_heavy_atom_ang": -1.2, "binding_energy_eV": {"r²SCAN": 60.51, "RPBE": 60.5, "PBEsol": 60.52}, "shifts": [{"from": "the substrate's own line", "eV": {"r²SCAN": -0.3, "RPBE": -0.31, "PBEsol": -0.28}, "initial-state_part_in_r²SCAN_eV": -0.34, "final-state_part_in_r²SCAN_eV": 0.04}], "in_r²SCAN": {"bader_charge_without_and_with_the_hole_e": [0.16, -0.01], "correction_for_the_hole's_images_already_included_eV": 0.0}}], "agreement_of_the_functionals": {"shifts_whose_sign_they_agree_on": 4, "shifts_whose_sign_they_disagree_on": 0, "their_mean_span": "0.15 eV, or 11% of the shifts' mean size"}, "clean_face's_top_atoms'_binding_energies_in_r²SCAN_eV": ["O bonded to 3 Ir, 0.0 Å deep: 530.22", "Ir bonded to O and 9 Ir, 1.2 Å deep: 60.71", "Ir bonded to 9 Ir, 1.3 Å deep: 60.08", "Ir bonded to 12 Ir, 3.4 Å deep: 60.88"], "structure": {"about": "In Å, with z along the outward normal. The atoms with lines are numbered, and the rest of the species and the slab's nearest atoms follow.", "cell_ang": [[10.844, 0.0, 0.0], [-5.422, 9.391, 0.0], [0.0, 0.0, 21.0]], "atoms": ["O1 0.00 0.00 0.00", "C2 0.00 -0.65 1.05", "O3 -0.01 -1.93 1.21", "Ir4 0.00 -0.27 -2.12", "H -0.01 -2.48 0.36", "H 0.00 -0.10 1.99", "O 0.00 -3.37 -0.89", "Ir 0.00 -1.81 -4.35", "Ir -1.43 -2.58 -2.15", "Ir 1.42 -2.58 -2.15", "Ir 1.35 0.53 -4.36", "Ir -1.35 0.53 -4.36", "Ir 2.73 -0.32 -2.13", "Ir -2.73 -0.32 -2.13", "Ir 1.30 2.14 -2.14", "Ir -1.30 2.14 -2.14", "O 2.70 1.31 -0.92", "O -2.70 1.31 -0.93", "Ir 0.00 -5.02 -2.14"]}, "run_times": ["the ground state of a slab in VASP, in PBEsol and then RPBE and then r²SCAN (73 atoms): 1,551 s on 16 vCPUs (Intel Xeon).", "a core hole of a slab in VASP, in PBEsol and then RPBE and then r²SCAN, 4 runs (73 atoms): 1,901 to 2,910 s each on 16 vCPUs (AMD EPYC, Intel Xeon)."]}